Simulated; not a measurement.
{"material": "amorphous SmTaO₄ on GaN", "family": "amorphous insulators on GaN and silicon carbide", "design": {"channel": "GaN", "host": "Ta", "guest": "Sm", "share": 0.5, "nitrogen": 0}, "what": "one periodic stack of amorphous SmTaO₄ and GaN(0001), with two interfaces", "formula": "Ga120Sm17Ta17H18N120O77", "method": "Quenched from the melt with the learned potential PET-MAD, and partly relaxed in r²SCAN (our DFT code) with the channel's inner planes held. The barriers use this stack's line-up, HSE06 edges for the channel, and dielectric-dependent PBE0 edges for the vibrating glass. The channel is two mirrored halves, whose backs are capped with hydrogen and face each other across a gap.", "check_against_measurements": {"summary": "Barriers for holes were compared with 18 photoemission values from three groups, mostly of simple oxides on GaN. A change of insulator within one group's values was 0.63 eV off, against 1.03 eV for predicting no change, but among the metal oxides alone it was hardly better than predicting no change. Barriers for electrons failed the same check (1.6 eV off, no better than no change), and oxynitrides, the interface's own dipole and the other properties are unchecked.", "properties": {"barrier for holes": {"bar": "missed, with an error in a change of 0.63 eV, where 0.5 was allowed and predicting no change gives 1.03", "least_change_taken_as_resolved": "0.65 eV"}}, "failed": {"barrier for electrons": "an error in a change of 1.63 eV, against a bar of 0.50 and 1.60 for predicting no change"}}, "caveats": ["The learned potential treated Sm as Y. DFT has Sm with its 4f shell in the core, so the edges leave out any 4f levels.", "The hybrid's gaps of these glasses can miss those of real films by about 2 eV either way. Silica's is 9.9 eV against a measured 8.9 (Afanas'ev and Stesmans, 2000), and MgO's barriers on GaN are 2.3 eV for holes and 0.1 for electrons, against a measured 1.2 and 2.8 (Supardan and colleagues, 2019)."], "caution": "Some of these results are doubtful; see the notes after them.", "against_photoemission": "This very pair wasn't compared. In the check's Ta₂O₅ on GaN, the insulator's conduction edge over the channel's valence edge is 0.78 eV above one group's measured value, and the barrier for holes is 0.44 eV above one group's measured value. This design may miss by another amount.", "quench_ps": 14.1, "barriers_ev": {"electrons": 1.938, "holes": 0.661}, "r2scan_gap_at_one_k_point_ev": 2.429, "largest_force_left_ev_angstrom": 0.08, "structure_from_learned_potential": {"lattice_angstrom": [[9.567, 5.524, 0.0], [-9.567, 5.524, 0.0], [0.0, 0.0, 45.483]], "sites_fractional": [["Ga", 0.0027, 0.5061, 0.6189], ["Ga", 0.1699, 0.836, 0.6168], ["Ga", 0.9992, 0.0007, 0.6152], ["Ga", 0.1746, 0.3363, 0.6186], ["Ga", 0.333, 0.6665, 0.6164], ["Ga", 0.3368, 0.1681, 0.6167], ["Ga", 0.5036, 0.5038, 0.6167], ["Ga", 0.6637, 0.8326, 0.6168], ["Ga", 0.4998, 0.9977, 0.617], ["Ga", 0.663, 0.3325, 0.6194], ["Ga", 0.8352, 0.6737, 0.617], ["Ga", 0.8341, 0.1688, 0.6095], ["N", 0.1669, 0.6673, 0.6023], ["N", 0.3364, 0.0006, 0.6025], ["N", 0.167, 0.1671, 0.6028], ["N", 0.3352, 0.5019, 0.6025], ["N", 0.4997, 0.8325, 0.6025], ["N", 0.5016, 0.3357, 0.6026], ["N", 0.6697, 0.6718, 0.602], ["N", 0.831, 0.0001, 0.602], ["N", 0.6665, 0.1687, 0.603], ["N", 0.8329, 0.5015, 0.6051], ["N", 0.0032, 0.8359, 0.6026], ["N", 0.0038, 0.3372, 0.6047], ["Ga", 0.1669, 0.667, 0.5599], ["Ga", 0.3334, 0.9999, 0.5598], ["Ga", 0.1674, 0.1672, 0.56], ["Ga", 0.334, 0.5004, 0.5599], ["Ga", 0.4998, 0.8329, 0.5597], ["Ga", 0.5002, 0.3338, 0.5601], ["Ga", 0.6668, 0.667, 0.5596], ["Ga", 0.8327, 0.9982, 0.5587], ["Ga", 0.6645, 0.1671, 0.5593], ["Ga", 0.8331, 0.5, 0.561], ["Ga", 0.0007, 0.833, 0.5597], ["Ga", 0.0031, 0.3363, 0.5598], ["N", 0.0, 0.5, 0.5457], ["N", 0.1667, 0.8333, 0.5457], ["N", 0.0, 0.0, 0.5457], ["N", 0.1667, 0.3333, 0.5457], ["N", 0.3333, 0.6667, 0.5457], ["N", 0.3333, 0.1667, 0.5457], ["N", 0.5, 0.5, 0.5457], ["N", 0.6667, 0.8333, 0.5457], ["N", 0.5, 0.0, 0.5457], ["N", 0.6667, 0.3333, 0.5457], ["N", 0.8333, 0.6667, 0.5457], ["N", 0.8333, 0.1667, 0.5457], ["Ga", 0.0, 0.5, 0.5027], ["Ga", 0.1667, 0.8333, 0.5027], ["Ga", 0.0, 0.0, 0.5027], ["Ga", 0.1667, 0.3333, 0.5027], ["Ga", 0.3333, 0.6667, 0.5027], ["Ga", 0.3333, 0.1667, 0.5027], ["Ga", 0.5, 0.5, 0.5027], ["Ga", 0.6667, 0.8333, 0.5027], ["Ga", 0.5, 0.0, 0.5027], ["Ga", 0.6667, 0.3333, 0.5027], ["Ga", 0.8333, 0.6667, 0.5027], ["Ga", 0.8333, 0.1667, 0.5027], ["N", 0.1667, 0.6667, 0.4886], ["N", 0.3333, 1.0, 0.4886], ["N", 0.1667, 0.1667, 0.4886], ["N", 0.3333, 0.5, 0.4886], ["N", 0.5, 0.8333, 0.4886], ["N", 0.5, 0.3333, 0.4886], ["N", 0.6667, 0.6667, 0.4886], ["N", 0.8333, 1.0, 0.4886], ["N", 0.6667, 0.1667, 0.4886], ["N", 0.8333, 0.5, 0.4886], ["N", 0.0, 0.8333, 0.4886], ["N", 1.0, 0.3333, 0.4886], ["Ga", 0.1667, 0.6667, 0.4456], ["Ga", 0.3333, 1.0, 0.4456], ["Ga", 0.1667, 0.1667, 0.4456], ["Ga", 0.3333, 0.5, 0.4456], ["Ga", 0.5, 0.8333, 0.4456], ["Ga", 0.5, 0.3333, 0.4456], ["Ga", 0.6667, 0.6667, 0.4456], ["Ga", 0.8333, 1.0, 0.4456], ["Ga", 0.6667, 0.1667, 0.4456], ["Ga", 0.8333, 0.5, 0.4456], ["Ga", 0.0, 0.8333, 0.4456], ["Ga", 1.0, 0.3333, 0.4456], ["N", 0.0, 0.5, 0.4315], ["N", 0.1667, 0.8333, 0.4315], ["N", 0.0, 0.0, 0.4315], ["N", 0.1667, 0.3333, 0.4315], ["N", 0.3333, 0.6667, 0.4315], ["N", 0.3333, 0.1667, 0.4315], ["N", 0.5, 0.5, 0.4315], ["N", 0.6667, 0.8333, 0.4315], ["N", 0.5, 0.0, 0.4315], ["N", 0.6667, 0.3333, 0.4315], ["N", 0.8333, 0.6667, 0.4315], ["N", 0.8333, 0.1667, 0.4315], ["Ga", 0.0, 0.5, 0.3885], ["Ga", 0.1667, 0.8333, 0.3885], ["Ga", 0.0, 0.0, 0.3885], ["Ga", 0.1667, 0.3333, 0.3885], ["Ga", 0.3333, 0.6667, 0.3885], ["Ga", 0.3333, 0.1667, 0.3885], ["Ga", 0.5, 0.5, 0.3885], ["Ga", 0.6667, 0.8333, 0.3885], ["Ga", 0.5, 0.0, 0.3885], ["Ga", 0.6667, 0.3333, 0.3885], ["Ga", 0.8333, 0.6667, 0.3885], ["Ga", 0.8333, 0.1667, 0.3885], ["N", 0.1667, 0.6667, 0.3744], ["N", 0.3333, 1.0, 0.3744], ["N", 0.1667, 0.1667, 0.3744], ["N", 0.3333, 0.5, 0.3744], ["N", 0.5, 0.8333, 0.3744], ["N", 0.5, 0.3333, 0.3744], ["N", 0.6667, 0.6667, 0.3744], ["N", 0.8333, 1.0, 0.3744], ["N", 0.6667, 0.1667, 0.3744], ["N", 0.8333, 0.5, 0.3744], ["N", 0.0, 0.8333, 0.3744], ["N", 1.0, 0.3333, 0.3744], ["H", 0.3333, 1.0, 0.352], ["H", 0.1667, 0.1667, 0.352], ["H", 0.3333, 0.5, 0.352], ["H", 0.5, 0.8333, 0.352], ["H", 0.6667, 0.6667, 0.352], ["H", 0.6667, 0.1667, 0.352], ["H", 0.8333, 0.5, 0.352], ["H", 0.0, 0.8333, 0.352], ["H", 1.0, 0.3333, 0.352], ["Ga", 0.0024, 0.5013, 0.999], ["Ga", 0.1685, 0.8344, 0.0002], ["Ga", 0.002, 0.0011, 0.0001], ["Ga", 0.1661, 0.3332, 0.0012], ["Ga", 0.3352, 0.6696, 0.0011], ["Ga", 0.3334, 0.1674, 0.0008], ["Ga", 0.4983, 0.5003, 0.001], ["Ga", 0.6684, 0.8335, 0.0017], ["Ga", 0.5013, 0.002, 0.0012], ["Ga", 0.667, 0.3352, 0.9974], ["Ga", 0.836, 0.6669, 0.0006], ["Ga", 0.8352, 0.1678, 0.9992], ["N", 0.1677, 0.6685, 0.014], ["N", 0.333, 0.001, 0.0147], ["N", 0.1672, 0.1663, 0.0147], ["N", 0.332, 0.5008, 0.0147], ["N", 0.5023, 0.836, 0.0148], ["N", 0.5006, 0.3339, 0.0134], ["N", 0.6681, 0.6656, 0.0144], ["N", 0.8356, 0.0009, 0.0139], ["N", 0.6683, 0.1698, 0.0134], ["N", 0.8341, 0.4991, 0.0135], ["N", 0.0026, 0.8354, 0.0143], ["N", 0.0004, 0.3344, 0.0141], ["Ga", 0.1664, 0.6667, 0.057], ["Ga", 0.333, 0.9999, 0.0573], ["Ga", 0.1667, 0.1663, 0.0573], ["Ga", 0.333, 0.4999, 0.0574], ["Ga", 0.5002, 0.8339, 0.0575], ["Ga", 0.5008, 0.3333, 0.0567], ["Ga", 0.6673, 0.6665, 0.0573], ["Ga", 0.8341, 0.0007, 0.057], ["Ga", 0.6674, 0.1678, 0.0565], ["Ga", 0.8334, 0.4994, 0.0565], ["Ga", 0.0006, 0.8339, 0.0571], ["Ga", 0.9999, 0.3336, 0.0569], ["N", 0.0, 0.5, 0.0712], ["N", 0.1667, 0.8333, 0.0712], ["N", 0.0, 0.0, 0.0712], ["N", 0.1667, 0.3333, 0.0712], ["N", 0.3333, 0.6667, 0.0712], ["N", 0.3333, 0.1667, 0.0712], ["N", 0.5, 0.5, 0.0712], ["N", 0.6667, 0.8333, 0.0712], ["N", 0.5, 0.0, 0.0712], ["N", 0.6667, 0.3333, 0.0712], ["N", 0.8333, 0.6667, 0.0712], ["N", 0.8333, 0.1667, 0.0712], ["Ga", 0.0, 0.5, 0.1142], ["Ga", 0.1667, 0.8333, 0.1142], ["Ga", 0.0, 0.0, 0.1142], ["Ga", 0.1667, 0.3333, 0.1142], ["Ga", 0.3333, 0.6667, 0.1142], ["Ga", 0.3333, 0.1667, 0.1142], ["Ga", 0.5, 0.5, 0.1142], ["Ga", 0.6667, 0.8333, 0.1142], ["Ga", 0.5, 0.0, 0.1142], ["Ga", 0.6667, 0.3333, 0.1142], ["Ga", 0.8333, 0.6667, 0.1142], ["Ga", 0.8333, 0.1667, 0.1142], ["N", 0.1667, 0.6667, 0.1283], ["N", 0.3333, 1.0, 0.1283], ["N", 0.1667, 0.1667, 0.1283], ["N", 0.3333, 0.5, 0.1283], ["N", 0.5, 0.8333, 0.1283], ["N", 0.5, 0.3333, 0.1283], ["N", 0.6667, 0.6667, 0.1283], ["N", 0.8333, 1.0, 0.1283], ["N", 0.6667, 0.1667, 0.1283], ["N", 0.8333, 0.5, 0.1283], ["N", 0.0, 0.8333, 0.1283], ["N", 1.0, 0.3333, 0.1283], ["Ga", 0.1667, 0.6667, 0.1713], ["Ga", 0.3333, 1.0, 0.1713], ["Ga", 0.1667, 0.1667, 0.1713], ["Ga", 0.3333, 0.5, 0.1713], ["Ga", 0.5, 0.8333, 0.1713], ["Ga", 0.5, 0.3333, 0.1713], ["Ga", 0.6667, 0.6667, 0.1713], ["Ga", 0.8333, 1.0, 0.1713], ["Ga", 0.6667, 0.1667, 0.1713], ["Ga", 0.8333, 0.5, 0.1713], ["Ga", 0.0, 0.8333, 0.1713], ["Ga", 1.0, 0.3333, 0.1713], ["N", 0.0, 0.5, 0.1854], ["N", 0.1667, 0.8333, 0.1854], ["N", 0.0, 0.0, 0.1854], ["N", 0.1667, 0.3333, 0.1854], ["N", 0.3333, 0.6667, 0.1854], ["N", 0.3333, 0.1667, 0.1854], ["N", 0.5, 0.5, 0.1854], ["N", 0.6667, 0.8333, 0.1854], ["N", 0.5, 0.0, 0.1854], ["N", 0.6667, 0.3333, 0.1854], ["N", 0.8333, 0.6667, 0.1854], ["N", 0.8333, 0.1667, 0.1854], ["Ga", 0.0, 0.5, 0.2284], ["Ga", 0.1667, 0.8333, 0.2284], ["Ga", 0.0, 0.0, 0.2284], ["Ga", 0.1667, 0.3333, 0.2284], ["Ga", 0.3333, 0.6667, 0.2284], ["Ga", 0.3333, 0.1667, 0.2284], ["Ga", 0.5, 0.5, 0.2284], ["Ga", 0.6667, 0.8333, 0.2284], ["Ga", 0.5, 0.0, 0.2284], ["Ga", 0.6667, 0.3333, 0.2284], ["Ga", 0.8333, 0.6667, 0.2284], ["Ga", 0.8333, 0.1667, 0.2284], ["N", 0.1667, 0.6667, 0.2425], ["N", 0.3333, 1.0, 0.2425], ["N", 0.1667, 0.1667, 0.2425], ["N", 0.3333, 0.5, 0.2425], ["N", 0.5, 0.8333, 0.2425], ["N", 0.5, 0.3333, 0.2425], ["N", 0.6667, 0.6667, 0.2425], ["N", 0.8333, 1.0, 0.2425], ["N", 0.6667, 0.1667, 0.2425], ["N", 0.8333, 0.5, 0.2425], ["N", 0.0, 0.8333, 0.2425], ["N", 1.0, 0.3333, 0.2425], ["H", 0.3333, 1.0, 0.2649], ["H", 0.1667, 0.1667, 0.2649], ["H", 0.3333, 0.5, 0.2649], ["H", 0.5, 0.8333, 0.2649], ["H", 0.6667, 0.6667, 0.2649], ["H", 0.6667, 0.1667, 0.2649], ["H", 0.8333, 0.5, 0.2649], ["H", 0.0, 0.8333, 0.2649], ["H", 1.0, 0.3333, 0.2649], ["O", 0.3386, 0.8694, 0.908], ["Ta", 0.1689, 0.1815, 0.9336], ["O", 0.1038, 0.7236, 0.718], ["O", 0.1747, 0.8416, 0.9581], ["Ta", 0.9318, 0.569, 0.7474], ["O", 0.8618, 0.4019, 0.8424], ["O", 0.1713, 0.0049, 0.9157], ["O", 0.991, 0.9475, 0.7094], ["O", 0.1762, 0.8201, 0.657], ["O", 0.0355, 0.7214, 0.9058], ["O", 0.339, 0.2009, 0.7904], ["Ta", 0.1206, 0.9101, 0.7336], ["O", 0.3641, 0.8484, 0.7014], ["O", 0.9153, 0.1589, 0.8275], ["O", 0.2043, 0.3362, 0.6579], ["Ta", 0.2413, 0.6312, 0.8283], ["O", 0.4752, 0.3769, 0.7083], ["O", 0.2555, 0.907, 0.7635], ["O", 0.2636, 0.0495, 0.711], ["Sm", 0.1172, 0.8698, 0.8592], ["O", 0.6356, 0.5772, 0.7709], ["O", 0.3221, 0.314, 0.9108], ["O", 0.8263, 0.2036, 0.7485], ["Sm", 0.8031, 0.9981, 0.9274], ["O", 0.0605, 0.2718, 0.7729], ["O", 0.7424, 0.7, 0.7095], ["Sm", 0.1623, 0.1418, 0.6809], ["Sm", 0.3146, 0.7461, 0.7467], ["O", 0.3262, 0.732, 0.7953], ["O", 0.6152, 0.0713, 0.7087], ["Ta", 0.5546, 0.899, 0.6895], ["O", 0.5432, 0.2041, 0.7461], ["Sm", 0.7075, 0.9638, 0.8218], ["Ta", 0.3419, 0.4601, 0.8781], ["O", 0.0494, 0.8804, 0.8121], ["Sm", 0.56, 0.3959, 0.9208], ["O", 0.0763, 0.5211, 0.7572], ["O", 0.1663, 0.3285, 0.8638], ["O", 0.1659, 0.3008, 0.9614], ["Ta", 0.9144, 0.5274, 0.8716], ["O", 0.4915, 0.5151, 0.9607], ["Ta", 0.6335, 0.103, 0.7549], ["O", 0.4705, 0.0058, 0.9614], ["Ta", 0.9948, 0.8229, 0.934], ["O", 0.6742, 0.125, 0.7959], ["O", 0.7213, 0.129, 0.905], ["Ta", 0.9958, 0.1387, 0.8627], ["O", 0.0199, 0.1593, 0.9085], ["O", 0.3519, 0.6783, 0.9606], ["O", 0.346, 0.4882, 0.7514], ["Sm", 0.6347, 0.7463, 0.7467], ["O", 0.973, 0.9968, 0.6556], ["O", 0.6726, 0.8547, 0.6583], ["O", 0.0155, 0.502, 0.9589], ["Ta", 0.1567, 0.4034, 0.7439], ["Sm", 0.3688, 0.5026, 0.6871], ["Sm", 0.904, 0.324, 0.7991], ["O", 0.0936, 0.0542, 0.8558], ["O", 0.1035, 0.0232, 0.762], ["Sm", 0.6817, 0.5033, 0.6843], ["O", 0.0119, 0.4685, 0.8985], ["O", 0.8356, 0.1642, 0.9592], ["O", 0.9459, 0.7454, 0.755], ["Ta", 0.3442, 0.0121, 0.9354], ["O", 0.1192, 0.4632, 0.815], ["O", 0.7934, 0.9038, 0.7764], ["Sm", 0.1759, 0.638, 0.9267], ["O", 0.5211, 0.9943, 0.6568], ["Ta", 0.1832, 0.6813, 0.6798], ["O", 0.0338, 0.5344, 0.6591], ["Sm", 0.9364, 0.0724, 0.7473], ["O", 0.5746, 0.8477, 0.9098], ["O", 0.3716, 0.61, 0.8516], ["O", 0.8141, 0.9769, 0.8707], ["O", 0.8713, 0.694, 0.9608], ["Sm", 0.8389, 0.3362, 0.9319], ["O", 0.8072, 0.4701, 0.719], ["O", 0.8474, 0.4973, 0.7834], ["O", 0.6586, 0.8226, 0.9609], ["Sm", 0.7204, 0.7257, 0.8727], ["O", 0.4945, 0.7166, 0.7087], ["Sm", 0.4791, 0.3649, 0.758], ["O", 0.1234, 0.2606, 0.7168], ["O", 0.759, 0.4464, 0.8983], ["O", 0.5498, 0.9644, 0.8543], ["O", 0.8794, 0.6771, 0.8548], ["O", 0.1236, 0.6706, 0.8528], ["Ta", 0.2343, 0.0095, 0.7967], ["O", 0.8715, 0.844, 0.9103], ["O", 0.6451, 0.3173, 0.6594], ["O", 0.3226, 0.1581, 0.9587], ["Ta", 0.8243, 0.8497, 0.6825], ["O", 0.3304, 0.668, 0.6575], ["O", 0.8282, 0.7046, 0.6571], ["Ta", 0.5062, 0.6724, 0.9386], ["O", 0.4799, 0.1344, 0.9075], ["O", 0.7507, 0.9398, 0.7095], ["Sm", 0.4811, 0.154, 0.6901], ["O", 0.3026, 0.9794, 0.8312], ["O", 0.609, 0.6189, 0.9139], ["Sm", 0.8251, 0.7131, 0.8002], ["O", 0.6697, 0.3496, 0.957], ["O", 0.3384, 0.5733, 0.9105], ["O", 0.5394, 0.9001, 0.755], ["O", 0.0127, 0.0015, 0.9582], ["O", 0.5274, 0.53, 0.656], ["O", 0.5066, 0.4668, 0.8692], ["Ta", 0.5422, 0.9897, 0.893], ["O", 0.2062, 0.551, 0.7097], ["O", 0.695, 0.7628, 0.8282], ["O", 0.3335, 0.15, 0.6563]]}, "structure_after_r2scan": {"lattice_angstrom": [[9.567, 5.524, 0.0], [-9.567, 5.524, 0.0], [0.0, 0.0, 45.483]], "sites_fractional": [["Ga", 0.0029, 0.5067, 0.619], ["Ga", 0.1702, 0.8362, 0.6169], ["Ga", 0.998, 0.9997, 0.6147], ["Ga", 0.1736, 0.3363, 0.6176], ["Ga", 0.333, 0.6667, 0.6162], ["Ga", 0.3371, 0.1676, 0.6158], ["Ga", 0.5037, 0.5032, 0.6161], ["Ga", 0.6634, 0.8317, 0.6166], ["Ga", 0.5008, 0.9977, 0.6166], ["Ga", 0.663, 0.3307, 0.6184], ["Ga", 0.8354, 0.6735, 0.6166], ["Ga", 0.8337, 0.1685, 0.6099], ["N", 0.1672, 0.6677, 0.6022], ["N", 0.337, 0.9997, 0.6022], ["N", 0.1664, 0.1664, 0.6024], ["N", 0.3357, 0.5025, 0.6022], ["N", 0.4999, 0.832, 0.6022], ["N", 0.5018, 0.3353, 0.602], ["N", 0.6703, 0.6719, 0.6016], ["N", 0.8301, 0.9997, 0.6018], ["N", 0.6665, 0.1674, 0.6022], ["N", 0.8333, 0.5017, 0.6047], ["N", 0.0037, 0.8359, 0.6023], ["N", 0.0028, 0.3375, 0.6043], ["Ga", 0.167, 0.6671, 0.5599], ["Ga", 0.3334, 0.9996, 0.5598], ["Ga", 0.1673, 0.1671, 0.5599], ["Ga", 0.3342, 0.5008, 0.5599], ["Ga", 0.4997, 0.8328, 0.5597], ["Ga", 0.5003, 0.3338, 0.5598], ["Ga", 0.667, 0.6671, 0.5595], ["Ga", 0.8324, 0.9982, 0.5588], ["Ga", 0.6647, 0.1669, 0.5592], ["Ga", 0.8333, 0.5002, 0.561], ["Ga", 0.0008, 0.833, 0.5597], ["Ga", 0.0027, 0.3363, 0.5599], ["N", 0.0, 0.5, 0.5457], ["N", 0.1667, 0.8333, 0.5457], ["N", 0.0, 0.0, 0.5457], ["N", 0.1667, 0.3333, 0.5457], ["N", 0.3333, 0.6667, 0.5457], ["N", 0.3333, 0.1667, 0.5457], ["N", 0.5, 0.5, 0.5457], ["N", 0.6667, 0.8333, 0.5457], ["N", 0.5, 0.0, 0.5457], ["N", 0.6667, 0.3333, 0.5457], ["N", 0.8333, 0.6667, 0.5457], ["N", 0.8333, 0.1667, 0.5457], ["Ga", 0.0, 0.5, 0.5027], ["Ga", 0.1667, 0.8333, 0.5027], ["Ga", 0.0, 0.0, 0.5027], ["Ga", 0.1667, 0.3333, 0.5027], ["Ga", 0.3333, 0.6667, 0.5027], ["Ga", 0.3333, 0.1667, 0.5027], ["Ga", 0.5, 0.5, 0.5027], ["Ga", 0.6667, 0.8333, 0.5027], ["Ga", 0.5, 0.0, 0.5027], ["Ga", 0.6667, 0.3333, 0.5027], ["Ga", 0.8333, 0.6667, 0.5027], ["Ga", 0.8333, 0.1667, 0.5027], ["N", 0.1667, 0.6667, 0.4886], ["N", 0.3333, 1.0, 0.4886], ["N", 0.1667, 0.1667, 0.4886], ["N", 0.3333, 0.5, 0.4886], ["N", 0.5, 0.8333, 0.4886], ["N", 0.5, 0.3333, 0.4886], ["N", 0.6667, 0.6667, 0.4886], ["N", 0.8333, 1.0, 0.4886], ["N", 0.6667, 0.1667, 0.4886], ["N", 0.8333, 0.5, 0.4886], ["N", 0.0, 0.8333, 0.4886], ["N", 1.0, 0.3333, 0.4886], ["Ga", 0.1667, 0.6667, 0.4456], ["Ga", 0.3333, 1.0, 0.4456], ["Ga", 0.1667, 0.1667, 0.4456], ["Ga", 0.3333, 0.5, 0.4456], ["Ga", 0.5, 0.8333, 0.4456], ["Ga", 0.5, 0.3333, 0.4456], ["Ga", 0.6667, 0.6667, 0.4456], ["Ga", 0.8333, 1.0, 0.4456], ["Ga", 0.6667, 0.1667, 0.4456], ["Ga", 0.8333, 0.5, 0.4456], ["Ga", 0.0, 0.8333, 0.4456], ["Ga", 1.0, 0.3333, 0.4456], ["N", 0.0, 0.5, 0.4315], ["N", 0.1667, 0.8333, 0.4315], ["N", 0.0, 0.0, 0.4315], ["N", 0.1667, 0.3333, 0.4315], ["N", 0.3333, 0.6667, 0.4315], ["N", 0.3333, 0.1667, 0.4315], ["N", 0.5, 0.5, 0.4315], ["N", 0.6667, 0.8333, 0.4315], ["N", 0.5, 0.0, 0.4315], ["N", 0.6667, 0.3333, 0.4315], ["N", 0.8333, 0.6667, 0.4315], ["N", 0.8333, 0.1667, 0.4315], ["Ga", 0.0, 0.5, 0.3885], ["Ga", 0.1667, 0.8333, 0.3885], ["Ga", 0.0, 0.0, 0.3885], ["Ga", 0.1667, 0.3333, 0.3885], ["Ga", 0.3333, 0.6667, 0.3885], ["Ga", 0.3333, 0.1667, 0.3885], ["Ga", 0.5, 0.5, 0.3885], ["Ga", 0.6667, 0.8333, 0.3885], ["Ga", 0.5, 0.0, 0.3885], ["Ga", 0.6667, 0.3333, 0.3885], ["Ga", 0.8333, 0.6667, 0.3885], ["Ga", 0.8333, 0.1667, 0.3885], ["N", 0.1667, 0.6667, 0.3744], ["N", 0.3333, 1.0, 0.3744], ["N", 0.1667, 0.1667, 0.3744], ["N", 0.3333, 0.5, 0.3744], ["N", 0.5, 0.8333, 0.3744], ["N", 0.5, 0.3333, 0.3744], ["N", 0.6667, 0.6667, 0.3744], ["N", 0.8333, 1.0, 0.3744], ["N", 0.6667, 0.1667, 0.3744], ["N", 0.8333, 0.5, 0.3744], ["N", 0.0, 0.8333, 0.3744], ["N", 1.0, 0.3333, 0.3744], ["H", 0.3333, 1.0, 0.352], ["H", 0.1667, 0.1667, 0.352], ["H", 0.3333, 0.5, 0.352], ["H", 0.5, 0.8333, 0.352], ["H", 0.6667, 0.6667, 0.352], ["H", 0.6667, 0.1667, 0.352], ["H", 0.8333, 0.5, 0.352], ["H", 0.0, 0.8333, 0.352], ["H", 1.0, 0.3333, 0.352], ["Ga", 0.9997, 0.4983, 0.9997], ["Ga", 0.1661, 0.8321, 0.0006], ["Ga", 0.9993, 0.9983, 0.0003], ["Ga", 0.1638, 0.3309, 0.001], ["Ga", 0.3329, 0.6669, 0.0017], ["Ga", 0.3315, 0.1659, 0.0007], ["Ga", 0.496, 0.4977, 0.0016], ["Ga", 0.6655, 0.8303, 0.002], ["Ga", 0.4991, 0.9998, 0.0011], ["Ga", 0.6649, 0.3331, 0.9984], ["Ga", 0.8331, 0.6641, 0.0011], ["Ga", 0.8325, 0.1645, 0.9998], ["N", 0.1658, 0.6667, 0.0143], ["N", 0.3311, 0.9996, 0.0146], ["N", 0.1653, 0.164, 0.0146], ["N", 0.3294, 0.498, 0.015], ["N", 0.5003, 0.8344, 0.015], ["N", 0.498, 0.3314, 0.0138], ["N", 0.6658, 0.6631, 0.0148], ["N", 0.8332, 0.9975, 0.0142], ["N", 0.6656, 0.1669, 0.0138], ["N", 0.8322, 0.4974, 0.014], ["N", 0.0005, 0.8331, 0.0145], ["N", 0.9985, 0.3314, 0.0144], ["Ga", 0.1661, 0.6665, 0.0571], ["Ga", 0.3328, 0.9999, 0.0572], ["Ga", 0.1665, 0.1662, 0.0572], ["Ga", 0.3325, 0.4995, 0.0575], ["Ga", 0.5001, 0.8339, 0.0575], ["Ga", 0.5002, 0.3329, 0.0569], ["Ga", 0.6669, 0.6661, 0.0574], ["Ga", 0.8338, 0.0002, 0.0571], ["Ga", 0.6668, 0.1673, 0.0566], ["Ga", 0.8331, 0.4992, 0.0567], ["Ga", 0.0003, 0.8336, 0.0572], ["Ga", 0.9997, 0.3332, 0.057], ["N", 0.0, 0.5, 0.0712], ["N", 0.1667, 0.8333, 0.0712], ["N", 0.0, 0.0, 0.0712], ["N", 0.1667, 0.3333, 0.0712], ["N", 0.3333, 0.6667, 0.0712], ["N", 0.3333, 0.1667, 0.0712], ["N", 0.5, 0.5, 0.0712], ["N", 0.6667, 0.8333, 0.0712], ["N", 0.5, 0.0, 0.0712], ["N", 0.6667, 0.3333, 0.0712], ["N", 0.8333, 0.6667, 0.0712], ["N", 0.8333, 0.1667, 0.0712], ["Ga", 0.0, 0.5, 0.1142], ["Ga", 0.1667, 0.8333, 0.1142], ["Ga", 0.0, 0.0, 0.1142], ["Ga", 0.1667, 0.3333, 0.1142], ["Ga", 0.3333, 0.6667, 0.1142], ["Ga", 0.3333, 0.1667, 0.1142], ["Ga", 0.5, 0.5, 0.1142], ["Ga", 0.6667, 0.8333, 0.1142], ["Ga", 0.5, 0.0, 0.1142], ["Ga", 0.6667, 0.3333, 0.1142], ["Ga", 0.8333, 0.6667, 0.1142], ["Ga", 0.8333, 0.1667, 0.1142], ["N", 0.1667, 0.6667, 0.1283], ["N", 0.3333, 1.0, 0.1283], ["N", 0.1667, 0.1667, 0.1283], ["N", 0.3333, 0.5, 0.1283], ["N", 0.5, 0.8333, 0.1283], ["N", 0.5, 0.3333, 0.1283], ["N", 0.6667, 0.6667, 0.1283], ["N", 0.8333, 1.0, 0.1283], ["N", 0.6667, 0.1667, 0.1283], ["N", 0.8333, 0.5, 0.1283], ["N", 0.0, 0.8333, 0.1283], ["N", 1.0, 0.3333, 0.1283], ["Ga", 0.1667, 0.6667, 0.1713], ["Ga", 0.3333, 1.0, 0.1713], ["Ga", 0.1667, 0.1667, 0.1713], ["Ga", 0.3333, 0.5, 0.1713], ["Ga", 0.5, 0.8333, 0.1713], ["Ga", 0.5, 0.3333, 0.1713], ["Ga", 0.6667, 0.6667, 0.1713], ["Ga", 0.8333, 1.0, 0.1713], ["Ga", 0.6667, 0.1667, 0.1713], ["Ga", 0.8333, 0.5, 0.1713], ["Ga", 0.0, 0.8333, 0.1713], ["Ga", 1.0, 0.3333, 0.1713], ["N", 0.0, 0.5, 0.1854], ["N", 0.1667, 0.8333, 0.1854], ["N", 0.0, 0.0, 0.1854], ["N", 0.1667, 0.3333, 0.1854], ["N", 0.3333, 0.6667, 0.1854], ["N", 0.3333, 0.1667, 0.1854], ["N", 0.5, 0.5, 0.1854], ["N", 0.6667, 0.8333, 0.1854], ["N", 0.5, 0.0, 0.1854], ["N", 0.6667, 0.3333, 0.1854], ["N", 0.8333, 0.6667, 0.1854], ["N", 0.8333, 0.1667, 0.1854], ["Ga", 0.0, 0.5, 0.2284], ["Ga", 0.1667, 0.8333, 0.2284], ["Ga", 0.0, 0.0, 0.2284], ["Ga", 0.1667, 0.3333, 0.2284], ["Ga", 0.3333, 0.6667, 0.2284], ["Ga", 0.3333, 0.1667, 0.2284], ["Ga", 0.5, 0.5, 0.2284], ["Ga", 0.6667, 0.8333, 0.2284], ["Ga", 0.5, 0.0, 0.2284], ["Ga", 0.6667, 0.3333, 0.2284], ["Ga", 0.8333, 0.6667, 0.2284], ["Ga", 0.8333, 0.1667, 0.2284], ["N", 0.1667, 0.6667, 0.2425], ["N", 0.3333, 1.0, 0.2425], ["N", 0.1667, 0.1667, 0.2425], ["N", 0.3333, 0.5, 0.2425], ["N", 0.5, 0.8333, 0.2425], ["N", 0.5, 0.3333, 0.2425], ["N", 0.6667, 0.6667, 0.2425], ["N", 0.8333, 1.0, 0.2425], ["N", 0.6667, 0.1667, 0.2425], ["N", 0.8333, 0.5, 0.2425], ["N", 0.0, 0.8333, 0.2425], ["N", 1.0, 0.3333, 0.2425], ["H", 0.3333, 1.0, 0.2649], ["H", 0.1667, 0.1667, 0.2649], ["H", 0.3333, 0.5, 0.2649], ["H", 0.5, 0.8333, 0.2649], ["H", 0.6667, 0.6667, 0.2649], ["H", 0.6667, 0.1667, 0.2649], ["H", 0.8333, 0.5, 0.2649], ["H", 0.0, 0.8333, 0.2649], ["H", 1.0, 0.3333, 0.2649], ["O", 0.3247, 0.8659, 0.9072], ["Ta", 0.1571, 0.1733, 0.9336], ["O", 0.1045, 0.7243, 0.718], ["O", 0.1685, 0.8384, 0.9587], ["Ta", 0.9355, 0.5717, 0.7471], ["O", 0.855, 0.3956, 0.8428], ["O", 0.1627, 0.9977, 0.9159], ["O", 0.9905, 0.9408, 0.7091], ["O", 0.1766, 0.8244, 0.6569], ["O", 0.025, 0.7106, 0.9069], ["O", 0.3338, 0.1948, 0.794], ["Ta", 0.1222, 0.9096, 0.7345], ["O", 0.3675, 0.8566, 0.7006], ["O", 0.9108, 0.1517, 0.8263], ["O", 0.1995, 0.3381, 0.6567], ["Ta", 0.2474, 0.6368, 0.83], ["O", 0.4716, 0.3702, 0.7078], ["O", 0.2547, 0.9038, 0.7643], ["O", 0.2617, 0.0502, 0.7118], ["Sm", 0.1197, 0.8718, 0.8628], ["O", 0.6343, 0.5621, 0.7712], ["O", 0.3067, 0.3009, 0.91], ["O", 0.83, 0.209, 0.7496], ["Sm", 0.7919, 0.9857, 0.9273], ["O", 0.0717, 0.2762, 0.7728], ["O", 0.7385, 0.6962, 0.7089], ["Sm", 0.1607, 0.1402, 0.6802], ["Sm", 0.3209, 0.7459, 0.7473], ["O", 0.3376, 0.7423, 0.7978], ["O", 0.6219, 0.0677, 0.7094], ["Ta", 0.56, 0.8993, 0.6889], ["O", 0.5356, 0.1948, 0.7455], ["Sm", 0.6929, 0.9536, 0.8206], ["Ta", 0.3325, 0.4497, 0.8781], ["O", 0.0519, 0.8788, 0.8133], ["Sm", 0.5468, 0.3817, 0.9213], ["O", 0.0779, 0.5222, 0.7576], ["O", 0.1551, 0.3256, 0.8635], ["O", 0.157, 0.2949, 0.9613], ["Ta", 0.9097, 0.5219, 0.8717], ["O", 0.4812, 0.5046, 0.9615], ["Ta", 0.6357, 0.1052, 0.7554], ["O", 0.4644, 0.9981, 0.9613], ["Ta", 0.9866, 0.8144, 0.9347], ["O", 0.6699, 0.1332, 0.7961], ["O", 0.7095, 0.1178, 0.9038], ["Ta", 0.9877, 0.1334, 0.8619], ["O", 0.0121, 0.154, 0.9082], ["O", 0.3474, 0.6723, 0.9615], ["O", 0.3523, 0.5059, 0.7514], ["Sm", 0.6308, 0.7347, 0.748], ["O", 0.967, 0.9942, 0.6546], ["O", 0.67, 0.8464, 0.6579], ["O", 0.0094, 0.4955, 0.9599], ["Ta", 0.1611, 0.4094, 0.7441], ["Sm", 0.3674, 0.4981, 0.6874], ["Sm", 0.9088, 0.3285, 0.7988], ["O", 0.092, 0.0568, 0.8547], ["O", 0.1068, 0.023, 0.7627], ["Sm", 0.6858, 0.4965, 0.6838], ["O", 0.0046, 0.4583, 0.898], ["O", 0.827, 0.1535, 0.9602], ["O", 0.9437, 0.7457, 0.7541], ["Ta", 0.3369, 0.0068, 0.936], ["O", 0.1321, 0.4708, 0.8148], ["O", 0.7964, 0.8986, 0.777], ["Sm", 0.1714, 0.6306, 0.9268], ["O", 0.5286, 0.9941, 0.656], ["Ta", 0.1856, 0.6853, 0.6797], ["O", 0.0342, 0.5397, 0.6589], ["Sm", 0.9362, 0.0703, 0.7473], ["O", 0.557, 0.8362, 0.9107], ["O", 0.3723, 0.6093, 0.8537], ["O", 0.8063, 0.969, 0.8698], ["O", 0.8617, 0.686, 0.9613], ["Sm", 0.8309, 0.3268, 0.9321], ["O", 0.809, 0.4623, 0.7201], ["O", 0.8556, 0.5056, 0.7838], ["O", 0.6506, 0.8101, 0.9617], ["Sm", 0.7061, 0.71, 0.8718], ["O", 0.4925, 0.7217, 0.709], ["Sm", 0.4676, 0.3536, 0.7592], ["O", 0.1366, 0.2733, 0.7163], ["O", 0.7527, 0.4435, 0.8977], ["O", 0.531, 0.9465, 0.8545], ["O", 0.8772, 0.6716, 0.8545], ["O", 0.1201, 0.6646, 0.8538], ["Ta", 0.2342, 0.0034, 0.7985], ["O", 0.8683, 0.8359, 0.9096], ["O", 0.6486, 0.3088, 0.6579], ["O", 0.3181, 0.1553, 0.9586], ["Ta", 0.825, 0.8464, 0.6823], ["O", 0.331, 0.6718, 0.6571], ["O", 0.8315, 0.7041, 0.6566], ["Ta", 0.4973, 0.6617, 0.9393], ["O", 0.4716, 0.1284, 0.9079], ["O", 0.7534, 0.9397, 0.7082], ["Sm", 0.4782, 0.1442, 0.6905], ["O", 0.305, 0.9719, 0.8325], ["O", 0.5979, 0.6093, 0.9143], ["Sm", 0.8274, 0.7036, 0.8014], ["O", 0.6624, 0.3418, 0.9583], ["O", 0.3305, 0.5586, 0.9115], ["O", 0.5494, 0.9051, 0.7577], ["O", 0.006, 0.9942, 0.9586], ["O", 0.5282, 0.5264, 0.655], ["O", 0.4947, 0.4525, 0.8689], ["Ta", 0.529, 0.979, 0.8929], ["O", 0.2031, 0.5539, 0.7091], ["O", 0.676, 0.7455, 0.8263], ["O", 0.3349, 0.1494, 0.655]]}, "definitions": "The barrier for holes is the channel's valence edge less the insulator's, and that for electrons is the insulator's conduction edge less the channel's. By our own rule, the glass's valence edge passes over one filled level for every 20 anions, which in oxides usually puts it 0.2 to 0.7 eV under the highest, and with nitrogen can put it further. Its conduction edge passes over up to as many empty levels that are spread over fewer than ten atoms.", "notes_on_the_results": {"known_limit": "Against 12 measured cases on GaN and SiC, ten of this method's conduction edges were within about 0.8 eV, as often high as low. MgO's was about 3 eV too low, and that of an oxide of Al and Ti 1.5 eV too high. So a change in the barrier for electrons between insulators was no better than predicting none. Where our DFT code holds a lanthanide's 4f shell in the core, it uses pslibrary's PAW files with an added f projector. That projector was set by agreement with VASP, so a repeat in VASP isn't wholly independent. "}, "run_times": ["r²SCAN and HSE06 on the channel's crystal in our DFT code (4 atoms): 11 s on 16 vCPUs (Intel Xeon).", "melt, quench and vibrations of the glass with PET-MAD, 6 runs (96 atoms): 1,898 to 2,671 s each on 4 vCPUs (AMD EPYC, Intel Xeon).", "r²SCAN relaxation of the glass in our DFT code, 6 runs (96 atoms): 141 to 667 s each on 16 vCPUs (AMD EPYC, Intel Xeon).", "levels of the glass in our DFT code, once with HSE06 and twice with dielectric-dependent PBE0, 6 runs (96 atoms): 195 to 432 s each on 16 vCPUs (AMD EPYC, Intel Xeon).", "melt and quench of the insulator on the channel with PET-MAD, 10 runs (279 atoms): 646 to 1,479 s each on 16 vCPUs (AMD EPYC, Intel Xeon).", "r²SCAN relaxation of the stack in our DFT code, 10 runs (369 atoms): 610 to 1,834 s each on 16 vCPUs (AMD EPYC, Intel Xeon)."]}